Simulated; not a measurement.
{"formula": "C12H12Br2CuN2", "space_group": "C2/c", "property": "effective masses", "method": {"name": "r²SCAN+rVV10 without spin–orbit coupling or phonons, as the bare bands' conductivity masses, averaged over each edge's carriers at 300 K", "program": "The DFT code and BoltzTraP2 26.3.1"}, "notes": ["A carrier's mass is the harmonic mean over directions.", "The distance to the next band is the least at one k-point, among the states within 0.1 eV of the edge.", "A density-of-states mass is that of one band with both spins which would hold as many carriers.", "The moments are held in their order, which a real crystal may have lost at 300 K. Another order, even of nearly the same energy, can halve or double a heavy mass.", "Values are capped at 50 mₑ. A heavier mass is only rough, and the interpolation's noise can make it far too light.", "Coordinates of k are in the reciprocal axes of the conventional cell.", "The remaining notes are on the crystal's structure and ground state.", "r²SCAN binds monovalent Cu in halides too weakly against divalent Cu and the metal, by 0.3 to 0.5 eV for each Cu atom in our tests against measurement. So it makes the real CuCl, CuBr and CuI unstable, and halides with less Cu too stable.", "Without a U, the gap in r²SCAN+rVV10 of a compound with moments on an open d shell can be several times too narrow.", "r²SCAN+rVV10 can choose the wrong magnetic order, or give one to a crystal that really has none."], "caution": "Some of these results are doubtful; see the notes after them.", "structure": {"cell": {"a": 18.118, "b": 9.776, "c": 7.187, "beta": 108.14}, "sites": [["N", "8f", 0.067, 0.2334, 0.3867], ["H", "8f", 0.0578, 0.4234, 0.8363], ["H", "8f", 0.1554, 0.1215, 0.5704], ["H", "8f", 0.1793, 0.3184, 0.0118], ["H", "8f", 0.2387, 0.3258, 0.7021], ["H", "8f", 0.2107, 0.3899, 0.2492], ["H", "8f", 0.263, 0.426, 0.0859], ["Cu", "4e", 0, 0.0751, 0.25], ["C", "8f", 0.0386, 0.3584, 0.3234], ["C", "8f", 0.0809, 0.477, 0.3912], ["C", "8f", 0.1366, 0.2243, 0.5223], ["C", "8f", 0.1548, 0.4679, 0.5267], ["C", "8f", 0.1819, 0.338, 0.5948], ["C", "8f", 0.2045, 0.4092, 0.0952], ["Br", "8f", 0.0832, 0.1014, 0.9448]], "relaxed_in": "r²SCAN+rVV10", "starting_structure": "a measured one from the Crystallography Open Database"}, "values": {"electron_mass_mₑ": 18, "electron_masses_by_direction_mₑ": {"along b": 7.6, "at 31° from the normal to the ab plane": 34, "at 12° from [10−1]": "over 50"}, "electron_density_of_states_mass_mₑ": 10, "effective_density_of_conduction_states_at_300_K_per_cm3": 7.9e+20, "conduction_bottom_at": "zone-boundary point k = (0.5, 0.5, 0)", "distance_to_the_next_conduction_band_of_its_spin_eV": 0.0, "distance_to_the_conduction_bottom_of_the_other_spin_eV": 0.7, "hole_mass_mₑ": 8.5, "hole_masses_by_direction_mₑ": {"at 5° from the normal to the ab plane": 5.8, "along b": 8.2, "at 5° from a": 18}, "hole_density_of_states_mass_mₑ": 8.8, "effective_density_of_valence_states_at_300_K_per_cm3": 6.6e+20, "valence_top_at": "zone-boundary point k = (1, 0, 0)", "distance_to_the_next_valence_band_of_its_spin_eV": 0.0, "distance_to_the_valence_top_of_the_other_spin_eV": 0.01}, "ground_state": {"method": "r²SCAN+rVV10", "program": "dft", "energy_above_hull_meV_per_atom": 189, "magnetic_order": "ferromagnetic", "kind_of_order_is_decided_in_this_method": false}, "notes_on_the_results": {"notes": ["Electrons, whose edge lies at the zone-boundary point k = (0.5, 0.5, 0): 7.57 mₑ along b, 33.6 at 31° from the normal to the ab plane and 120 at 12° from [10−1], with a harmonic mean of 17.6. Their density-of-states mass, that of one band with both spins which would hold as many carriers as all their valleys do, is 10.0 mₑ. At the edge's own wavevector, the next band of its spin lies 0.04 eV higher. Among the states within 0.1 eV of the edge, that vertical distance falls to zero. The other spin's edge lies about 0.70 eV higher.", "HSE06 puts the valence top at zone-boundary point k = (0, 0, 0.5), so the holes' masses may differ from these.", "The gap of these bands, 1.31 eV, is well under HSE06's, 2.91, but HSE06 can overstate the gaps of such compounds, so either may be the nearer.", "The remaining notes are on the crystal's structure and ground state.", "Its volume ends 6% smaller than in the measured structure from which it began. The calculation leaves out thermal and zero-point expansion.", "The magnetic order is undecided, since the lowest states are too close to rank with confidence.", "The gap depends on the order: in r²SCAN+rVV10 and on the same k-points, another state, with opposed spins and no net moment, has a gap that is 0.06 eV wider."], "on_the_method": {"known_error": "We have no test on magnets or on bands as narrow as its electrons' and holes', whose masses depend strongly on the functional, and whose real carriers often hop as small polarons."}}, "run_times": {"this_property": ["r²SCAN+rVV10 single point with band energies, 5 runs (58 atoms, 72 k-points, spin-polarised): from 41 s (bands at 2 k-points) to 3.7 min (bands at 320 k-points) on 16 vCPUs, summing to 11 min.", "BoltzTraP2, band interpolation and Boltzmann transport (58 atoms, 8 bands, 195 irreducible k-points): 3 s on 4 vCPUs (Intel Xeon).", "Together these used 3.0 vCPU-hours."]}}